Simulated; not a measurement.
{"formula": "CuAuZn6", "space_group": "P-1", "property": "Bader charges", "method": {"name": "r²SCAN, with Bader's analysis of the density", "program": "our DFT code", "known_error": "In our tests on over 100 crystals, our DFT code's and VASP's mean charges of an element differed by 0.01 e in the median, and by about 0.3 e at most, in perchlorates, where our DFT code's match a calculation with all the electrons."}, "notes": ["A Bader charge is not an oxidation state: in a salt it's usually smaller, and in an alloy it also counts how the atoms share the space.", "Our own script averages the atoms' charges, and gives any maximum of the density on a bond between two like atoms of a non-metal or metalloid to those atoms.", "Electrons between the atoms, as in an electride, count as an atom's unless the density has a maximum there.", "The values leave out spin–orbit coupling.", "The remaining notes are on the crystal's structure and ground state.", "The crystal's structure is within 0.1 Å of space group R-3."], "values": {"mean_charges_e": {"Cu": -0.19, "Au": -0.88, "Zn": 0.18}, "mean_basin_volumes_Å3": {"Cu": 14.5, "Au": 21.2, "Zn": 13.3}}, "structure": {"cell": {"a": 4.887, "b": 4.887, "c": 4.886, "alpha": 94.77, "beta": 94.72, "gamma": 95.08}, "sites": [["Cu", "1a", 0, 0, 0], ["Au", "1h", 0.5, 0.5, 0.5], ["Zn", "2i", 0.0301, 0.4447, 0.7529], ["Zn", "2i", 0.2466, 0.9689, 0.5559], ["Zn", "2i", 0.4445, 0.7527, 0.0303]], "relaxed_in": "r²SCAN", "starting_structure": "a calculated one from the Alexandria database"}, "ground_state": {"method": "r²SCAN", "program": "our DFT code", "energy_above_hull_meV_per_atom": 56, "magnetic_order": "none"}, "run_times": {"this_property": ["Our DFT code, r²SCAN single point with Bader charges (8 atoms, 810 k-points): 29 s on 16 vCPUs (AMD EPYC)."]}}